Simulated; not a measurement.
{"formula": "KNa5Bi2", "space_group": "P3m1", "property": "Bader charges", "method": {"name": "r²SCAN+rVV10, with Bader's analysis of the density", "program": "our DFT code", "known_error": "In our tests on over 100 crystals, our DFT code's and VASP's mean charges of an element differed by 0.01 e in the median, and by about 0.3 e at most, in perchlorates, where our DFT code's match a calculation with all the electrons."}, "notes": ["Sites are numbered by element in the order of the structure's list, and are given only where an element's atoms differ by 0.05 e or more.", "A Bader charge is not an oxidation state: in a salt it's usually smaller, and in an alloy it also counts how the atoms share the space.", "Our own script averages the atoms' charges, and gives any maximum of the density on a bond between two like atoms of a non-metal or metalloid to those atoms.", "The values leave out spin–orbit coupling.", "The remaining notes are on the crystal's structure and ground state.", "Without spin–orbit coupling, the gap in r²SCAN+rVV10 of a compound of Pb, Bi or Po can be far wider than the real one, as it is in PbTe and Bi₂Te₃.", "With spin–orbit coupling a gap in r²SCAN+rVV10 is usually too narrow, so it needn't be nearer the real one than the gap without."], "structure": {"cell": {"a": 5.465, "c": 10.056}, "sites": [["K", "1a", 0, 0, 0], ["Na", "1a", 0, 0, 0.3355], ["Na", "1b", "1/3", "2/3", 0.4924], ["Na", "1b", "1/3", "2/3", 0.8181], ["Na", "1c", "2/3", "1/3", 0.1989], ["Na", "1c", "2/3", "1/3", 0.6474], ["Bi", "1a", 0, 0, 0.6526], ["Bi", "1b", "1/3", "2/3", 0.1748]], "relaxed_in": "r²SCAN+rVV10", "starting_structure": "a calculated one from the Open Quantum Materials Database"}, "values": {"mean_charges_e": {"K": 0.69, "Na": 0.77, "Bi": -2.26}, "charges_of_unlike_sites_e": {"Bi1": -2.29, "Bi2": -2.23}, "mean_basin_volumes_Å3": {"K": 25.3, "Na": 12.9, "Bi": 85.0}}, "ground_state": {"method": "r²SCAN+rVV10", "program": "our DFT code", "energy_above_hull_meV_per_atom": 22, "magnetic_order": "none"}, "run_times": {"this_property": ["Our DFT code, r²SCAN+rVV10 single point with Bader charges (8 atoms, 196 k-points): 18 s on 4 vCPUs (AMD EPYC)."]}}